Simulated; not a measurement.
{"formula": "Ge5Si11", "space_group": "Cm", "property": "orbital make-up of the electronic states", "method": {"name": "r²SCAN, with Löwdin's projections of the states", "program": "our DFT code", "known_error": "In our tests on 61 crystals, our DFT code and VASP agreed within 0.05 eV on a centre and 1 point on a share nine times in ten, but another choice of orbitals often changes a share by 10 to 60% of itself, and typically moves a centre by 0.1 eV, or by 0.3 for an early metal's d and 0.7 for a metal's p."}, "notes": ["Our DFT code projects the states on free atoms' orbitals, made orthogonal by Löwdin's method, and our own script averages over energy, so counts and shares are approximate.", "A shell's centre is the mean energy of the middle 80% of its filled states, over all its element's atoms, and its marks are the means around their 10% and 90% points. Its count includes its share of the bonds, so a formally empty shell has one too.", "Energies are from the valence-band top, and states are counted down to −17 eV. A shell may have gaps between its marks, so its centre is a mean and needn't be a level. Weight in a distant band can pull a mark far out, and the centre too.", "The shares of the highest filled and the lowest empty state are means over any states that are degenerate with them. Those within 0.3 eV can differ, since a flatter band nearby can outweigh that state.", "The rest of the states lies in shells that aren't named, such as most elements' outer s, or in no orbital, as between the atoms."], "values": {"filled_shells": {"Ge 4s": {"electrons_per_atom": 1.3, "centre_eV": -9.33, "lower_mark_eV": -11.8, "upper_mark_eV": -5.1}, "Ge 4p": {"electrons_per_atom": 2.8, "centre_eV": -3.64, "lower_mark_eV": -8.8, "upper_mark_eV": -1.3}, "Si 3p": {"electrons_per_atom": 2.8, "centre_eV": -3.82, "lower_mark_eV": -8.8, "upper_mark_eV": -1.4}}, "shares_within_0.3_eV_of_the_valence_band_top_percent": {"Si 3p": 58, "Ge 4p": 39, "the rest": 3}, "shares_within_0.3_eV_of_the_conduction_band_bottom_percent": {"Si 3p": 43, "Ge 4p": 15, "Ge 4s": 12, "the rest": 30}, "shares_of_the_highest_filled_state_percent": {"Si 3p": 55, "Ge 4p": 42, "the rest": 3}, "shares_of_the_lowest_empty_state_percent": {"Si 3p": 41, "Ge 4p": 17, "Ge 4s": 12, "the rest": 30}}, "structure": {"cell": {"a": 27.809, "b": 3.895, "c": 13.492, "beta": 113.83}, "sites": [["Ge", "2a", 0, 0, 0], ["Ge", "2a", 0.028, 0, 0.3565], ["Ge", "2a", 0.1241, 0, 0.4375], ["Ge", "2a", 0.4036, 0, 0.1725], ["Ge", "2a", 0.528, 0, 0.6073], ["Ge", "2a", 0.6534, 0, 0.0443], ["Ge", "2a", 0.7478, 0, 0.6263], ["Ge", "2a", 0.7795, 0, 0.4808], ["Ge", "2a", 0.8702, 0, 0.0582], ["Ge", "2a", 0.9038, 0, 0.9169], ["Si", "2a", 0.0295, 0, 0.8557], ["Si", "2a", 0.1222, 0, 0.9321], ["Si", "2a", 0.1537, 0, 0.7935], ["Si", "2a", 0.1549, 0, 0.2944], ["Si", "2a", 0.2475, 0, 0.3697], ["Si", "2a", 0.2467, 0, 0.8731], ["Si", "2a", 0.279, 0, 0.2312], ["Si", "2a", 0.2797, 0, 0.7366], ["Si", "2a", 0.372, 0, 0.3137], ["Si", "2a", 0.3721, 0, 0.8071], ["Si", "2a", 0.4039, 0, 0.6694], ["Si", "2a", 0.497, 0, 0.7498], ["Si", "2a", 0.4976, 0, 0.2463], ["Si", "2a", 0.5304, 0, 0.1109], ["Si", "2a", 0.623, 0, 0.1881], ["Si", "2a", 0.6228, 0, 0.6863], ["Si", "2a", 0.6539, 0, 0.5482], ["Si", "2a", 0.7482, 0, 0.1236], ["Si", "2a", 0.7762, 0, 0.9805], ["Si", "2a", 0.8741, 0, 0.5619], ["Si", "2a", 0.9033, 0, 0.4206], ["Si", "2a", 0.9959, 0, 0.4966]], "relaxed_in": "r²SCAN", "starting_structure": "a calculated one from the Open Quantum Materials Database"}, "ground_state": {"method": "r²SCAN", "program": "our DFT code", "energy_above_hull_meV_per_atom": 7, "magnetic_order": "none"}, "notes_on_the_results": {"notes": ["The remaining notes are on the crystal's structure and ground state.", "At its size, the gap in r²SCAN is typically 20 to 40% too narrow, by our tests, and can be under half the real one."]}, "run_times": {"this_property": ["Our DFT code, r²SCAN single point with density of states (32 atoms, 192 k-points, 1,125-point k-mesh for the density of states): 13 min on 16 vCPUs (AMD EPYC)."]}}